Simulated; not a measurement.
{"material": "amorphous Y₆₅Zr₁₉Hf₁₀Ta₆ oxide", "family": "amorphous high-κ oxides", "design": {"base": "Y", "second": "Hf", "second_percent": 10, "third": "Zr", "third_percent": 19, "fourth": "Ta", "fourth_percent": 6, "nitrogen": 0}, "nominal_atomic_percent": {"Hf": 3.7, "O": 63.03, "Ta": 2.22, "Y": 24.03, "Zr": 7.02}, "method": "One cell of this glass, which learned potentials quenched from the melt and DFT then relaxed. One cell's values scatter about the glass's. Springs kept the hot anions from pairing. So fast a quench leaves more disorder than a real glass has, and the composition may really crystallise or unmix. VASP then calculated the cells in r²SCAN+rVV10 at one k-point, without spin. A cell counts as relaxed if no force is over 0.15 eV/Å. A learned potential proposes how the ions follow a strain or a field, and directions in which it slides are pinned. That can leave one cell's modulus a fifth too high. The moduli are Voigt's averages, an upper bound. Neighbours are counted within 1.32 times the cation's usual distance to its three nearest anions, and their means are over the cations. The mean bond length averages each kind of bond's median. The formation energy is from the elements' crystals and molecules, whose runs had their own cutoff and k-meshes, with no correction. The electrons' responses are plain r²SCAN's. The spectrum is of independent electrons on a finer mesh, with the empty bands raised by HSE06's shift. Tauc's line is fitted where α is 30,000 to 200,000 per cm, and no gap is given where it ends well below the cells' lowest transitions. The index is at 633 nm, from ε∞ in a finite field, with that spectrum's dispersion.", "check_against_measurements": {"summary": "Against measurements on dense films and bulk glasses of oxides and oxynitrides, this method's mean error, and its root-mean-square error in a change, were: density 1% low and 5% (45 cases); Young's modulus 18% low and 21% (29 cases); index 1% high and 3% (34 cases); dielectric constant κ 3% low and 37% (76 cases); Tauc gap 13% low and 23% (31 cases, and 1 with no value). Over amorphous materials of all sorts, they were 1% high and 2% for 50 bond lengths, and 1% high and 13% for 53 coordination numbers. No formation energy or thermal conductivity was compared.", "properties": {"density": {"bar": "met", "least_change_taken_as_resolved": "12%"}, "Young's modulus": {"bar": "missed, with an error in a change of 21% (23% among films), against a bar of 11% and 64% for predicting no change", "least_change_taken_as_resolved": "26%"}, "refractive index": {"bar": "missed, with an error in a change of 4.1% among films, against a bar of 3.5% and 19% for predicting no change", "least_change_taken_as_resolved": "7%"}, "dielectric constant κ": {"bar": "missed, with an error in a change of 37% (45% among films), against a bar of 15% and 90% for predicting no change", "least_change_taken_as_resolved": "57%"}, "Tauc gap": {"bar": "missed, with an error in a change of 23%, against a bar of 9% and 39% for predicting no change", "least_change_taken_as_resolved": "26%"}, "mean bond length": {"bar": "missed, with an error in a change of 2.7% among films, against a bar of 2% and 22% for predicting no change", "least_change_taken_as_resolved": "4%"}, "mean coordination number": {"bar": "missed, with an error in a change of 13% (15% among films), against a bar of 10% and 69% for predicting no change", "least_change_taken_as_resolved": "17%"}}}, "atoms_in_the_cell": {"Hf": 4, "O": 63, "Ta": 2, "Y": 24, "Zr": 7}, "density_g_per_cm3": 5.74, "youngs_modulus_gpa": 113.205, "mean_coordination": 6.054, "mean_bond_length_angstrom": 2.206, "formation_energy_ev_per_atom": -3.75, "static_dielectric_constant": 17.165, "refractive_index": 2.021, "tauc_gap_ev": 5.241, "bulk_modulus_gpa": 110.481, "shear_modulus_gpa": 42.583, "electronic_dielectric_constant": 3.961, "hse06_gap_between_levels_at_gamma_ev": 5.055, "failures": [], "structure_from_the_learned_potential": {"cubic_cell_side_angstrom": 11.23, "positions_angstrom": {"Hf": [[4.633, 11.154, 7.587], [0.022, 3.195, 3.009], [5.873, 0.256, 2.582], [3.058, 7.024, 9.905]], "O": [[6.916, 1.225, 4.166], [5.629, 9.623, 6.527], [4.185, 5.075, 2.491], [1.151, 5.098, 7.856], [6.416, 0.995, 7.176], [9.401, 2.869, 2.152], [8.948, 7.229, 1.396], [3.959, 1.765, 8.493], [4.641, 2.675, 3.681], [7.285, 9.19, 9.38], [2.1, 6.859, 2.223], [3.728, 8.419, 0.203], [5.429, 6.92, 5.921], [1.822, 5.844, 5.039], [3.779, 5.455, 8.769], [3.038, 8.447, 5.745], [1.509, 2.45, 4.37], [10.145, 5.95, 10.652], [10.811, 5.087, 2.456], [1.721, 3.251, 10.057], [6.083, 9.964, 1.243], [5.174, 10.922, 9.673], [9.897, 4.18, 8.0], [10.478, 1.133, 3.594], [10.008, 3.261, 10.784], [4.921, 7.8, 9.144], [1.545, 5.814, 10.808], [5.713, 7.3, 3.173], [8.704, 10.072, 2.2], [1.148, 2.172, 7.515], [8.034, 1.196, 9.664], [10.445, 0.1, 0.879], [3.918, 0.243, 2.462], [4.07, 0.649, 5.769], [7.451, 6.354, 8.911], [7.292, 3.699, 5.835], [9.47, 10.318, 4.757], [0.857, 8.774, 0.395], [2.843, 10.526, 8.152], [1.067, 10.888, 5.636], [1.143, 10.434, 2.85], [9.743, 9.289, 10.179], [6.649, 1.56, 1.207], [3.86, 4.154, 6.089], [6.255, 9.91, 3.896], [9.117, 1.029, 6.847], [6.276, 3.455, 8.793], [2.11, 7.685, 8.339], [6.564, 7.575, 0.405], [10.393, 3.556, 4.897], [0.077, 10.811, 8.911], [4.387, 3.1, 0.093], [3.56, 8.717, 3.176], [1.776, 3.518, 1.979], [10.741, 8.504, 3.445], [8.46, 9.179, 6.878], [0.129, 7.774, 6.042], [8.936, 6.372, 5.962], [1.746, 11.199, 11.055], [7.04, 4.326, 0.265], [4.134, 5.835, 0.107], [8.025, 7.761, 4.033], [7.455, 4.499, 3.098]], "Ta": [[0.046, 10.239, 10.824], [10.373, 10.489, 3.071]], "Y": [[1.927, 0.999, 9.161], [2.962, 4.14, 4.02], [5.866, 5.269, 9.886], [8.524, 7.48, 10.413], [1.564, 7.902, 4.123], [8.861, 1.615, 0.421], [5.722, 3.603, 1.898], [2.543, 0.556, 4.248], [6.673, 7.895, 7.649], [2.791, 3.599, 7.928], [1.341, 9.386, 7.199], [0.139, 6.814, 1.198], [5.729, 1.806, 10.062], [11.119, 1.459, 5.954], [7.123, 5.859, 4.781], [8.117, 2.855, 7.851], [7.43, 10.891, 5.649], [8.904, 4.845, 1.203], [2.709, 9.999, 1.397], [8.409, 2.782, 4.154], [3.151, 6.421, 6.757], [5.366, 2.503, 5.729], [8.842, 10.666, 8.591], [10.909, 5.317, 6.274]], "Zr": [[11.118, 4.47, 9.59], [7.423, 8.426, 2.205], [4.12, 6.99, 1.868], [5.612, 9.16, 10.567], [4.913, 8.59, 4.754], [2.718, 4.183, 0.345], [9.538, 8.245, 5.298]]}}, "structure_relaxed_by_dft": {"cubic_cell_side_angstrom": 11.2, "positions_angstrom": {"Hf": [[4.627, 11.098, 7.571], [0.026, 3.163, 2.997], [5.864, 0.248, 2.587], [3.033, 7.01, 9.889]], "O": [[6.908, 1.207, 4.155], [5.63, 9.582, 6.516], [4.106, 5.03, 2.415], [1.173, 5.107, 7.826], [6.415, 0.97, 7.197], [9.37, 2.855, 2.14], [8.914, 7.202, 1.409], [3.963, 1.757, 8.425], [4.672, 2.713, 3.712], [7.267, 9.175, 9.349], [2.083, 6.872, 2.21], [3.706, 8.397, 0.194], [5.419, 6.89, 5.914], [1.826, 5.842, 5.001], [3.767, 5.452, 8.747], [3.033, 8.438, 5.738], [1.507, 2.435, 4.38], [10.117, 5.927, 10.639], [10.791, 5.06, 2.444], [1.73, 3.243, 10.032], [6.021, 9.918, 1.248], [5.142, 10.899, 9.663], [9.893, 4.176, 7.973], [10.449, 1.134, 3.586], [10.002, 3.228, 10.742], [4.91, 7.77, 9.11], [1.539, 5.79, 10.783], [5.682, 7.246, 3.165], [8.633, 10.068, 2.199], [1.147, 2.181, 7.5], [8.017, 1.217, 9.636], [10.42, 0.077, 0.909], [3.911, 0.28, 2.464], [4.086, 0.625, 5.745], [7.457, 6.327, 8.893], [7.276, 3.693, 5.82], [9.441, 10.285, 4.738], [0.886, 8.736, 0.347], [2.83, 10.493, 8.137], [1.058, 10.851, 5.618], [1.14, 10.394, 2.84], [9.715, 9.271, 10.151], [6.631, 1.541, 1.205], [3.844, 4.158, 6.083], [6.236, 9.868, 3.884], [9.083, 1.041, 6.806], [6.228, 3.462, 8.705], [2.088, 7.677, 8.325], [6.547, 7.546, 0.391], [10.369, 3.547, 4.883], [0.067, 10.804, 8.886], [4.376, 3.092, 0.066], [3.559, 8.721, 3.163], [1.772, 3.459, 1.972], [10.692, 8.467, 3.402], [8.456, 9.152, 6.868], [0.134, 7.754, 6.017], [8.909, 6.347, 5.947], [1.746, 11.187, 11.03], [7.031, 4.267, 0.229], [4.135, 5.833, 0.09], [7.969, 7.751, 4.044], [7.432, 4.486, 3.071]], "Ta": [[0.058, 10.215, 10.793], [10.333, 10.461, 3.05]], "Y": [[1.933, 1.012, 9.138], [2.946, 4.122, 4.02], [5.846, 5.262, 9.846], [8.512, 7.465, 10.39], [1.557, 7.918, 4.111], [8.829, 1.595, 0.433], [5.704, 3.582, 1.891], [2.544, 0.54, 4.248], [6.676, 7.857, 7.621], [2.799, 3.605, 7.934], [1.31, 9.364, 7.198], [0.113, 6.817, 1.216], [5.723, 1.813, 10.013], [11.094, 1.473, 5.942], [7.096, 5.82, 4.774], [8.117, 2.865, 7.843], [7.414, 10.862, 5.64], [8.874, 4.825, 1.196], [2.725, 9.996, 1.388], [8.383, 2.772, 4.151], [3.133, 6.406, 6.743], [5.349, 2.509, 5.784], [8.816, 10.652, 8.571], [10.892, 5.307, 6.255]], "Zr": [[11.113, 4.456, 9.575], [7.372, 8.401, 2.206], [4.092, 6.979, 1.857], [5.59, 9.126, 10.53], [4.9, 8.559, 4.754], [2.723, 4.184, 0.373], [9.504, 8.22, 5.28]]}}, "run_times": ["melt and quench on the learned potential PET-MAD-S 1.6 (with VASP's single points, to correct its pressure), 6 runs (100 to 103 atoms): 7,815 to 13,052 s each on 4 vCPUs (AMD EPYC).", "r²SCAN+rVV10 relaxation in VASP, 6 runs (100 to 103 atoms): 311 to 625 s each on 16 vCPUs (AMD EPYC, Intel Xeon).", "r²SCAN response to a field in VASP, 4 runs (100 to 103 atoms): 1,234 to 2,660 s each on 16 vCPUs (AMD EPYC, Intel Xeon).", "r²SCAN+rVV10 force constants in VASP, 4 runs (100 to 103 atoms): 588 to 962 s each on 16 vCPUs (AMD EPYC).", "r²SCAN+rVV10 elastic constants in VASP, 6 runs (100 to 103 atoms): 792 to 2,028 s each on 16 vCPUs (AMD EPYC, Intel Xeon).", "HSE06 levels in VASP, 4 runs (100 to 103 atoms): 292 to 420 s each on 16 vCPUs (AMD EPYC).", "r²SCAN optical spectrum in VASP, 4 runs (100 to 103 atoms): 579 to 1,170 s each on 16 vCPUs (AMD EPYC, Intel Xeon)."]}